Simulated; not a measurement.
{"formula": "Ca4Al6WO16", "space_group": "I-43m", "property": "relaxed structure and ground state", "method": {"name": "AM05", "program": "VASP 6.6.1", "in_general": "The crystal is relaxed with density functional theory in VASP, a plane-wave PAW code, using AM05, a GGA functional, with spin. DFT starts from a learned potential's guess (PET-MAD or PET-OMat) where that lies near the starting structure, and from the starting structure too where the guess goes far. A few collinear magnetic orders are tried wherever a moment survives, and the relaxation keeps the starting symmetry unless such an order lowers it. All this is at 0 K, for perfectly ordered crystals, without zero-point energy, spin–orbit coupling, a Hubbard U or long-range dispersion forces. VASP gives the energies, forces and stresses, and our own optimiser moves the atoms and the cell, with the stress corrected for the finite cutoff."}, "values": {"volume_Å3_per_atom": 15.35, "density_g_per_cm3": 3.05, "band_gap_eV": 4.18, "least_direct_gap_eV": 4.18, "magnetic_order": "none"}, "structure": {"cell": {"a": 9.393}, "sites": [["Ca", "8c", 0.2478, 0.2478, 0.2478], ["Al", "12d", 0.25, 0.5, 0], ["W", "2a", 0, 0, 0], ["O", "8c", 0.1092, 0.1092, 0.1092], ["O", "24g", 0.1537, 0.1537, 0.5453]], "relaxed_in": "AM05", "starting_structure": "a calculated one from the Materials Project", "before_relaxation": {"space_group": "I-43m", "cell": {"a": 9.46}, "sites": [["Ca", "8c", 0.249, 0.249, 0.249], ["Al", "12d", 0.25, 0.5, 0], ["W", "2a", 0, 0, 0], ["O", "8c", 0.1104, 0.1104, 0.1104], ["O", "24g", 0.1534, 0.1534, 0.5437]]}}, "notes_on_the_results": {"notes": ["Relaxed Ca₄Al₆WO₁₆: space group I-43m, 27 atoms in the primitive cell, 15.35 Å³ per atom, 3.05 g/cm³", "Neighbours: Ca has 7 O (1 at 2.26, 3 at 2.31 and 3 at 3.06 Å). Al has 4 O at 1.76 Å [AlO₄ tetrahedron, angles 105 to 118°]. W has 4 O at 1.78 Å [WO₄ tetrahedron]. O1 has 1 W at 1.78 Å and 1 Ca at 2.26 Å. O2 has 2 Al at 1.76 Å (142° apart) and 2 Ca at 2.31 and 3.06 Å. The shortest Al–Al distance is 3.32 Å and Ca–Al 3.32 Å.", "Elemental O couldn't be calculated in AM05, so there is no formation energy.", "Magnetism: no moments survive from a start with parallel spins.", "Band gap (AM05): 4.18 eV, direct, at Γ."]}, "run_times": {"this_calculation": ["The learned potential PET-MAD, first guess at the structure, which DFT may not use (27 atoms): 17 s on 4 vCPUs (AMD EPYC).", "VASP, AM05 single point, 2 runs (27 atoms): 76 s (3×3×3 k-mesh, spin-polarised, light settings) and 2.1 min (4×4×4 k-mesh) on 32 vCPUs (Intel Xeon).", "The learned potential PET-OMat, finite-difference Hessian to precondition DFT's relaxation (27 atoms): 15 s on 4 vCPUs (AMD EPYC).", "VASP, AM05 relaxation (27 atoms, 3×3×3 k-mesh, 5 steps): 5.0 min on 32 vCPUs (AMD EPYC).", "VASP, AM05 single point with band energies (27 atoms, 3×3×3 k-mesh, bands at 24 k-points): 1.9 min on 32 vCPUs (AMD EPYC).", "Together these used 5.5 vCPU-hours."]}}